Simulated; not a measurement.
{"step": "a step that breaks Si117–H209 and forms Si105–Si117 and O183–H209, which the search gave in place of Si–H–Si → Si–Si + H on a nearby anion, in a cell of charge +1", "site": "a vacancy of O", "place": "2.0 Å into the amorphous SiO₂ from interface 1, Si(001) under SiO₂", "stack": "SiO₂ on Si(001) (model 3)", "model": "The clean cell has 208 atoms and is 10.9 × 10.9 Å in the plane. It repeats 18 Å of Si and 12 Å of amorphous SiO₂, with no vacuum. In the plane the Si has r²SCAN's lattice constant (a = 5.444 Å). The film is one small, fully bonded network of about 2.2 g/cm³, which stands in for the glass. The channel's atoms with one, two and three bonds to O number 2, 5 and 2 at interface 1, and 2, 5 and 0 at interface 2. The cell is one of 48 networks that were annealed by switching bonds under a model of springs, with six H atoms on chosen sorts of site. The learned potential PET-MAD relaxed the lowest, and r²SCAN chose among eight for a low energy, a clean gap, a small field in the channel and a usual density. The cell was aged until 47 anneals and pushes with PET-MAD proposed nothing that r²SCAN put 0.01 eV lower. r²SCAN then relaxed its atoms and its period. A real interface has many local structures, and this is only one. The disorder of so small a cell leaves a built-in field of about 0.5 V/nm in the film, in HSE06, which shifts its levels with depth.", "method": "Plane-wave PAW DFT in our DFT code, with waves that fade out about a cutoff of 510 eV and end at 561, the one k-point (¼, ¼, ¼) and 0.01 eV of Gaussian smearing. A model of springs sketched routes for this step, with its possible partners and the sides from which they meet. PET-MAD and another learned potential followed those, and proposed 8 routes. The meta-GGA r²SCAN took a single point at each one's top, and relaxed the ends of each, with all atoms free in a fixed lattice. It ran a climbing-image nudged elastic band of five inner images on 2 of them, and the one with about the lowest top is given, with a preference for the named bonds and for low ends. The screened hybrid HSE06 then relaxed that route's ends and band again. The values in the double range-separated hybrid HISS are single points on HSE06's structures. A charge's periodic images are removed by this study's own solution of Komsa and Pasquarello's model for layered dielectrics. A band edge is the bulk's in the same functional, lined up by the potential in its layer. Every functional's start, top and end were solved with a search for lower electronic states. This is one step at one site of one model, and another mechanism can be lower. The energies have no vibrations, tunnelling or temperature.", "known_errors": "Against 10 measured activation energies of H₂'s reaction with dangling bonds and of the H's loss, with zero-point terms, HSE06 was 0.35 eV off on average (16% of their size). That missed our marks, but beat predicting no change between like cases. The others' mean misses were: HISS 0.36 eV (17%), r²SCAN 0.39 eV (18%). At the Si and Ge of a channel, its barriers counted from H₂ in the gas were on average 0.33 eV too low (21%), and its energies to free an H atom 0.48 eV too high (18%). Some of the measured barriers count from H₂ dissolved in the oxide, which could move that first error by 0.1 eV (6%) either way. Those are all in Si, SiGe, SiC or SiO₂, and no other material's, passivant's or step's energy was checked. In 162 cases drawn at random, a wider search from another seed found a top over 0.1 eV lower in r²SCAN for 11, by up to 1.05 eV (65% of its barrier). In 124 cases, VASP's r²SCAN barrier on the same structures differed by 0.01 eV on average (0.9%).", "notes": ["The path was begun for the named step, so a more direct one between these ends can be much lower.", "In HSE06 and r²SCAN the step between the relaxed ends differs from its name, as Si105–H209 is parted at both ends.", "In HSE06 and r²SCAN H209 starts on Si117 alone, and not midway in a bond.", "In r²SCAN another route's end, with the products placed otherwise, lies 0.37 eV under this one's, so the barrier from there is that much higher."], "conventions": "The reaction energy is the end's less the start's. Each is this route's own local minimum, with the reactants or the products side by side, and their lowest form can lie well under it. Atoms keep their numbers in the clean stack, but for added ones and the site's own H, which follow those, and z runs across the layers. Each near atom is given in one periodic image, so a bond may cross the cell's edge. An IAO charge is an atom's charge in our DFT code's intrinsic atomic orbitals. This thin cell's gap is wider than the bulk's, so it can hold a carrier on atoms that it would leave in a thick layer.", "bonds_in_HSE06": {"broken": ["Si117–H209"], "formed": ["Si105–Si117", "O183–H209"]}, "barrier_eV": {"HSE06": 2.72, "HISS": 3.0, "r²SCAN": 2.71}, "reverse_barrier_eV": {"HSE06": 1.78, "HISS": 1.91, "r²SCAN": 1.66}, "reaction_energy_eV": {"HSE06": 0.94, "HISS": 1.09, "r²SCAN": 1.05}, "agreement_of_the_functionals": {"spread_of_the_barrier": "0.29 eV, or 11% of HSE06's barrier", "all_give_the_reaction_energy_one_sign": true}, "paths": {"HSE06": {"distance_along_it_angstrom": [0.0, 0.91, 1.88, 2.44, 3.03, 3.67, 4.34], "uncorrected_energy_eV": [0.0, 0.35, 2.67, 1.5, 0.99, 0.91, 0.89], "lengths_angstrom": {"Si105–Si117": [3.28, 3.05, 2.71, 2.52, 2.46, 2.46, 2.47], "Si105–H209": [1.94, 1.77, 2.37, 2.86, 3.4, 3.59, 3.78], "Si117–H209": [1.57, 1.64, 1.71, 2.04, 2.33, 2.38, 2.41], "O183–H209": [2.51, 2.23, 1.31, 0.98, 0.98, 0.98, 0.98]}}, "r²SCAN": {"distance_along_it_angstrom": [0.0, 0.67, 1.29, 1.95, 2.8, 3.45, 4.28], "uncorrected_energy_eV": [0.0, 0.12, 1.02, 2.67, 1.2, 1.02, 1.0], "lengths_angstrom": {"Si105–Si117": [3.27, 3.13, 2.92, 2.69, 2.47, 2.45, 2.47], "Si105–H209": [1.92, 1.78, 1.93, 2.41, 3.21, 3.55, 3.78], "Si117–H209": [1.57, 1.6, 1.66, 1.71, 2.25, 2.37, 2.41], "O183–H209": [2.53, 2.39, 1.99, 1.32, 0.98, 0.98, 0.99]}}}, "hydrogen's_vibrations_in_r²SCAN": {"moving_atoms_with_all_others_held": ["H209"], "harmonic_modes_per_cm": {"start": [782, 1007, 1657], "top": ["1454i", 657, 1627], "end": [493, 1192, 3323]}, "zero_point_energy_to_add_eV": {"barrier": {"H": -0.072, "D": -0.051}, "reverse_barrier": {"H": -0.169, "D": -0.119}, "reaction_energy": {"H": 0.097, "D": 0.068}}}, "rates": {"about": "Estimates as (kT/h) exp(−barrier/kT), with any zero-point term above, and with no entropy or tunnelling. They are for atoms that already lie as at that end, so the supply of a reactant isn't in them. A barrier under 0.15 eV has none, nor has a path with no top between its ends, or an end that is held or that lies over a dip. The isotope ratio is from the harmonic partition functions of the modes above. An error of 0.1 eV is a factor of 18 at 125 °C, and of 6 at 400 °C.", "forward at 125 °C": {"log10_per_second": {"HSE06": -20.6, "HISS": -24.1, "r²SCAN": -20.5}, "spread_in_decades": 3.6, "rate_over_that_with_D_for_every_moving_H": 1.9}, "forward at 400 °C": {"log10_per_second": {"HSE06": -6.7, "HISS": -8.8, "r²SCAN": -6.6}, "spread_in_decades": 2.2, "rate_over_that_with_D_for_every_moving_H": 1.6}, "reverse at 125 °C": {"log10_per_second": {"HSE06": -7.5, "HISS": -9.1, "r²SCAN": -6.0}, "spread_in_decades": 3.1, "rate_over_that_with_D_for_every_moving_H": 4.5}, "reverse at 400 °C": {"log10_per_second": {"HSE06": 1.1, "HISS": 0.1, "r²SCAN": 2.0}, "spread_in_decades": 1.9, "rate_over_that_with_D_for_every_moving_H": 2.5}}, "electrons_in_HSE06": {"gap of Si, eV": 1.13, "start": {"iao_charges": {"H209": -0.22, "Si117": 1.7, "Si105": 0.8, "O183": -0.9}, "localised orbitals over the valence edge of Si": [{"eV": 0.94, "spin": "both", "filling": 0.0, "largest_shares": {"Si105": 0.27, "H209": 0.13, "Si103": 0.06, "Si100": 0.05}}]}, "top": {"iao_charges": {"H209": 0.27, "Si117": 1.52, "Si105": 0.5, "O183": -0.83}, "localised orbitals over the valence edge of Si": [{"eV": 1.32, "spin": "both", "filling": 0.0, "largest_shares": {"H209": 0.12, "Si105": 0.09, "Si117": 0.09, "Si95": 0.04}}]}, "end": {"iao_charges": {"H209": 0.44, "Si117": 1.36, "Si105": 0.48, "O183": -0.74}}}, "ends_in_HSE06": {"start": [{"atom": "H209", "bonds_angstrom": {"Si117": 1.569}}, {"atom": "Si117", "bonds_angstrom": {"H209": 1.569, "O198": 1.589, "O183": 1.599, "O206": 1.606}, "bond_angles_degrees": [103.5, 105.0, 110.4, 110.5, 111.4, 115.5]}, {"atom": "Si105", "bonds_angstrom": {"O174": 1.619, "Si100": 2.282, "Si103": 2.348}, "bond_angles_degrees": [108.6, 118.9, 121.2]}, {"atom": "O183", "bonds_angstrom": {"Si117": 1.599, "Si126": 1.637}, "bond_angles_degrees": [134.1]}], "end": [{"atom": "H209", "bonds_angstrom": {"O183": 0.981}}, {"atom": "Si117", "bonds_angstrom": {"O198": 1.605, "O206": 1.625, "O183": 1.81, "Si105": 2.47}, "bond_angles_degrees": [95.3, 97.4, 106.1, 108.4, 121.0, 127.0]}, {"atom": "Si105", "bonds_angstrom": {"O174": 1.677, "Si100": 2.331, "Si103": 2.39, "Si117": 2.47}, "bond_angles_degrees": [86.4, 98.7, 108.4, 114.6, 116.0, 128.1]}, {"atom": "O183", "bonds_angstrom": {"H209": 0.981, "Si126": 1.761, "Si117": 1.81}, "bond_angles_degrees": [109.9, 115.9, 134.1]}]}, "near_atoms_in_HSE06_angstrom": {"start": {"H209": [1.14, 0.2, -0.26], "O183": [-0.59, -0.16, 1.52], "Si117": [0.92, 0.3, 1.29], "Si105": [1.83, 1.32, -1.7], "Si126": [-1.31, -1.31, 2.44], "O206": [1.24, 1.84, 1.62], "O198": [1.92, -0.67, 2.05], "O190": [-2.57, -0.14, -1.69], "O208": [-0.61, -1.72, -2.45], "O174": [2.36, 2.41, -0.62], "O166": [-2.05, -2.43, 1.55], "O204": [-3.49, 0.76, 0.56], "Si100": [0.29, 2.31, -3.05], "O168": [-0.14, -2.09, 3.24], "Si135": [2.01, 3.04, 0.84], "H106": [-0.53, 3.22, -2.22], "O147": [-2.27, -0.64, 3.53], "Si131": [-3.92, 0.32, -0.94], "Si103": [3.28, -0.29, -2.61], "Si137": [3.41, -1.28, 2.31], "O201": [4.1, -1.07, 0.86], "Si134": [-3.6, 2.07, 1.51], "O145": [-2.85, 1.81, 2.9], "O192": [-2.95, 3.4, 0.85], "Si125": [4.37, -1.37, -0.73], "Si121": [-2.97, 0.71, 4.08], "Si93": [1.95, 3.55, -4.23], "O144": [4.68, 3.53, -2.45]}, "top, those over 0.1 Å from the start": {"H209": [0.0, 0.0, 0.0], "O183": [-0.43, -0.18, 1.23], "Si117": [1.15, 0.39, 1.2], "Si105": [1.59, 1.1, -1.37], "Si126": [-1.24, -1.26, 2.29], "O206": [1.35, 1.88, 1.74], "O198": [2.02, -0.66, 1.99], "O174": [2.26, 2.4, -0.58], "O166": [-2.02, -2.36, 1.42], "Si100": [0.29, 2.21, -2.95], "O168": [-0.11, -2.0, 3.15], "H106": [-0.61, 3.13, -2.2], "O147": [-2.14, -0.44, 3.31], "Si103": [3.19, -0.29, -2.51], "O201": [4.22, -1.13, 0.87], "O145": [-2.96, 1.94, 2.91], "Si93": [1.9, 3.5, -4.15]}, "end, those over 0.1 Å from the start": {"H209": [-1.32, 0.18, 0.72], "O183": [-0.61, -0.2, 1.28], "Si117": [1.07, 0.35, 0.9], "Si105": [1.69, 1.09, -1.37], "O198": [1.85, -0.73, 1.81], "O204": [-3.32, 0.78, 0.56], "Si100": [0.36, 2.2, -2.93], "O168": [-0.08, -2.0, 3.21], "H106": [-0.54, 3.11, -2.19], "O147": [-2.23, -0.54, 3.43]}}, "other_routes_in_r²SCAN": ["Its top lies 0.04 eV over the given one's, and in it Si105–H209 doesn't change as named."], "run_times": ["r²SCAN relaxation in our DFT code (208 atoms): 37 s on 16 vCPUs (AMD EPYC).", "r²SCAN single point with a search for lower states in our DFT code (208 atoms): 67 s on 16 vCPUs (AMD EPYC).", "sketches of the reaction's routes from a model of springs: 5 s on 2 vCPUs (AMD EPYC).", "searches for saddles and their ends with a learned potential, and not DFT (208 atoms): 17 s on one shared H100.", "r²SCAN single point in our DFT code, 8 runs (208 atoms): 24 to 85 s each on 16 vCPUs (AMD EPYC, Intel Xeon).", "r²SCAN relaxation of a reaction's end in our DFT code, 8 runs (208 atoms): 65 to 123 s each on 16 vCPUs (AMD EPYC, Intel Xeon).", "search of the reaction's routes with the learned potential PET-MAD (208 atoms): 756 s on 16 vCPUs (Intel Xeon).", "r²SCAN relaxation of a reaction's end in our DFT code, 5 runs (208 atoms): 9 to 10 s each on one H100.", "r²SCAN elastic band in our DFT code, 2 runs (208 atoms): 30 to 31 s each on one H100.", "r²SCAN single point with a search for lower states in our DFT code, 3 runs (208 atoms): 9 to 10 s each on one H100.", "HSE06 relaxation in our DFT code (208 atoms): 17 s on one H200.", "HSE06 single point with a search for lower states in our DFT code (208 atoms): 27 s on one H200.", "HSE06 relaxation of a reaction's end in our DFT code, 2 runs (208 atoms): 13 s each on one H100.", "HSE06 elastic band in our DFT code (208 atoms): 75 s on one H100.", "HSE06 single point with a search for lower states in our DFT code, 3 runs (208 atoms): 26 to 27 s each on one H100.", "HISS single point with a search for lower states in our DFT code, 3 runs (208 atoms): 40 to 41 s each on one H100.", "HISS single point with a search for lower states in our DFT code (208 atoms): 50 s on one H200.", "r²SCAN displacements of hydrogen in our DFT code, 3 runs (208 atoms): 165 to 172 s each on 16 vCPUs (AMD EPYC 9755)."]}